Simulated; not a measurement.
{"what": "Modifying a surface, as before an etch: added O, on Ge(100)-(2×1), with one H on each dimer atom", "coverage": "8 O atoms in the cell, which is 6.3 per nm², or 1 for each (1×1) cell of the unreconstructed face", "series": "The coverage changes, through 1, 2, 4, 8, 16 and 24 in the cell.", "method": "Plane-wave PAW DFT in our DFT code, with a smooth cutoff centred on 570 eV, a Γ-centred 3×3 mesh, a dipole correction, and Gaussian smearing of 0.02 eV, extrapolated to zero. Slabs and gases were relaxed in r²SCAN+rVV10. RPBE, rev-vdW-DF2 and HSE06 are single points on the r²SCAN+rVV10 structures and lattice, and of those only rev-vdW-DF2 has dispersion. The cell keeps the untreated lattice, so a modified layer can be strained. Energies have no zero-point, thermal or spin–orbit terms, and none is a barrier. Each slab's energy had a search for lower electronic states, spin-polarised ones included (a lighter one in HSE06). Each gas is the lowest of a few shapes, in each functional's own lowest spin, which needn't be the measured ground state.", "starting_surface": "Ge₅₆H₂₄, over 128.0 Å². The slab was cut from the bulk crystal, with 7 atomic layers and an H-capped back. The lowest 2 layers and their H are held.", "search": "Basin hopping with short anneals, on the learned potentials PET-MAD-XS and PET-MAD-S (1.6), which have no spin, tried 7,285 structures, with the added atoms on the surface, in its bonds and beneath it. From the lowest, 400 more were tried on another learned potential. The lowest structures at a neighbouring coverage (after a further search) were also tried here, first on a learned potential. The surface's own atoms could move, but none was added or lost. A structure didn't count if a molecule had come off, if two like added atoms had bonded, if one lay among the held atoms, or if it stood over 6 Å above the starting top. DFT calculated 20 of them and relaxed 20, with PET-MAD-S choosing the optimiser's steps. The lowest in this cell needn't be the real surface's form, nor one that it can reach.", "known_errors": "This kind's check against measurements passed for structures, and missed for energies and levels. In r²SCAN+rVV10, 25 bond lengths of adatoms on metals, Si and Ge were off by a mean 1.3% (0.03 Å), and the commonest site was right in all 30 layers, though for I on Ni(100) the lowest structure was a rebuilt one, and not the measured overlayer. It overbound H, O, Cl and I on metals by a mean 12% of the bond to the free atom (0.41 eV in 14 cases, against a mark of 8%), and by 28% in the four with a halogen. On those 14, rev-vdW-DF2 erred by 12% and RPBE by 5%. They take the lowest calculated coverage, which can be below the measured one. In r²SCAN+rVV10, eight changes of a work function, ionisation energy or electron affinity were off by a mean 38% (0.51 eV, against a mark of 25%), and 11 of 12 measured signs were right. The largest error was 87% (2.6 eV), for O on diamond, where the search found a rebuilt layer that the real surface needn't have. No binding energy was checked on a semiconductor. Against nine measured enthalpies of reactions among main-group gases, the bare electronic energies were off by a mean 2% (0.16 eV) in r²SCAN+rVV10, 8% in RPBE, 5% in rev-vdW-DF2 and 2% in HSE06. Against four of tungsten's fluorides, which also lack spin–orbit coupling, r²SCAN+rVV10 overbound by a mean 7% (0.9 eV). Removal energies haven't been checked against measurements, and aren't etch rates. They can jump by several eV between coverages, with how well the hole heals. Of about 1,600 whose remaining atoms another calculation also reached, a fifth were over 10% lower with the rest in its lowest known form. RPBE's removal energies can be far below the others'. In one test each on Si, TiN and HfO₂, relaxing the slabs in RPBE at its own volume raised them by 1, 5 and 19% (up to 0.65 eV), which closed under a fifth of that difference. A second search, twice as hard and from another seed, ended over 0.05 eV a cell above or below the first in 3 of 78 plain overlayers, and in 33 of 76 rebuilt layers. Those 33 differed by a median 3% of the mean reaction energy (0.04 eV), and four by over 10%. On the same structures and one k-point, VASP differed from our DFT code by a mean 0.7% in both 173 reaction energies (0.01 eV) and 100 removal energies (0.03 eV). Lower structures can still have been missed. A rebuilt layer's shift of levels depends on the structure that its search ended in, which all the methods share. In 76 such layers a second search moved it by a mean 22% (0.24 eV) in r²SCAN+rVV10, and by up to 2 eV, with a change of sign. It moved 78 plain overlayers' shifts by a mean 4%, and seven of those by 0.05 to 0.5 eV.", "lowest_structure_in_r²SCAN+rVV10": "Back bonds broken in the cell: 3. Added atoms that lie beneath a neighbour: 0.", "reaction_energies_eV (negative is downhill)": [{"reaction": "1/2 O₂(g) → O(surface)", "mean_from_the_starting_surface": {"r²SCAN+rVV10": -2.7, "RPBE": -2.33, "rev-vdW-DF2": -2.62, "HSE06": -2.58}, "methods_on_its_sign": "they agree", "mean_from_4_to_8_in_the_cell": {"r²SCAN+rVV10": -2.74, "RPBE": -2.3, "rev-vdW-DF2": -2.62, "HSE06": -2.59}}, {"reaction": "O(g) → O(surface)", "mean_from_the_starting_surface": {"r²SCAN+rVV10": -5.54, "RPBE": -5.22, "rev-vdW-DF2": -5.7, "HSE06": -5.29}, "methods_on_its_sign": "they agree"}, {"reaction": "H₂O(g) → O(surface) + H₂(g)", "mean_from_the_starting_surface": {"r²SCAN+rVV10": -0.22, "RPBE": 0.03, "rev-vdW-DF2": -0.19, "HSE06": 0.04}, "methods_on_its_sign": "they disagree, though the two with dispersion agree"}], "taking_off_an_atom": {"about": "The energy to take one atom of the surface into the gas, alone or with ligands from within 5 Å. PET-MAD-S ranked up to 12 unlike atoms that have enough within that reach, mostly with only their own and the nearest others, and DFT relaxed what the easiest of those left behind. That had no further search, so each value is an upper bound on its reaction's energy in this cell. A lone atom was taken from a modified site. Bonds and moves are net changes, since a like atom can drop into the hole. Only these products were tried.", "from_this_surface": [{"leaves_as": "GeH(g)", "its_unpaired_electrons_in_r²SCAN+rVV10": 1, "energy_eV": {"r²SCAN+rVV10": 5.21, "RPBE": 4.08, "rev-vdW-DF2": 4.6, "HSE06": 4.95}, "methods_on_the_sign": "they agree", "bonds_cut": {"Ge–Ge": 2, "Ge–O": 1}, "net_bonds_gained_by_the_rest": {"Ge–O": 1}, "its_ligands": "It had 1 of its 1 ligand already.", "atoms_tried": 11, "largest_move_of_the_rest_Å": 2.43}, {"leaves_as": "GeO(g)", "its_unpaired_electrons_in_r²SCAN+rVV10": 0, "energy_eV": {"r²SCAN+rVV10": 3.94, "RPBE": 2.9, "rev-vdW-DF2": 3.3, "HSE06": 3.77}, "methods_on_the_sign": "they agree", "bonds_cut": {"Ge–Ge": 2, "Ge–O": 1, "O–H": 1}, "net_bonds_gained_by_the_rest": {"Ge–O": 1, "Ge–H": 1}, "its_ligands": "It had 1 of its 1 ligand already.", "atoms_tried": 12, "largest_move_of_the_rest_Å": 2.4}], "from_the_starting_surface": [{"leaves_as": "GeH(g)", "its_unpaired_electrons_in_r²SCAN+rVV10": 1, "energy_eV": {"r²SCAN+rVV10": 5.78, "RPBE": 4.53, "rev-vdW-DF2": 5.07, "HSE06": 5.62}, "methods_on_the_sign": "they agree", "bonds_cut": {"Ge–Ge": 3}, "its_ligands": "It had 1 of its 1 ligand already.", "atoms_tried": 3, "largest_move_of_the_rest_Å": 1.47, "with_the_rest_in_its_lowest_known_form": {"about": "Another calculation reached a lower structure of the remaining atoms, by taking GeI off the surface with H replaced by I (1 in the cell). Getting there from this one may take several hops, which weren't calculated.", "energy_eV": {"r²SCAN+rVV10": 5.58, "RPBE": 4.3, "rev-vdW-DF2": 4.84, "HSE06": 5.41}}}]}, "the_modified_layer": {"about": "All in r²SCAN+rVV10, as means over each group. For the surface's own atoms, two numbers are the values before and after the modification. Bonds are judged by distance. A back bond joins two of the starting surface's atoms, other than H and terminal groups, and counts as broken once it's 25% longer or another atom has gone into it. ICOHP (more negative for a stronger covalent bond, and not a bond energy) and the bond order ICOBI come from our DFT code's own, still provisional projection, and compare only between bonds of the same elements. Bader's charges are left out where their basins are in doubt. Löwdin's depend on the projection, and show only trends.", "added_atoms": [{"atoms": "5 O, bonded to 1 Ge and 1 H", "height_over_those_Å": 0.55, "Bader_charge_e": -1.22, "Löwdin_charge_e": -0.72, "O–Ge": {"length_Å": 1.779, "range_Å": [1.75, 1.8], "ICOHP_eV": -7.37, "ICOBI": 0.82}, "O–H": {"length_Å": 0.97, "ICOHP_eV": -9.16, "ICOBI": 0.78}}, {"atoms": "3 O, bonded to 2 Ge", "height_over_those_Å": 0.7, "Bader_charge_e": -1.26, "Löwdin_charge_e": -0.73, "O–Ge": {"length_Å": 1.782, "ICOHP_eV": -7.34, "ICOBI": 0.79}}], "lowest_and_highest_added_atom_over_the_starting_top_Å": [-0.67, 0.2], "mean_distance_to_the_nearest_like_added_atom_Å": {"O": 2.74}, "the_surface's_atoms": [{"atoms": "1 Ge, bonded to 1 O of the added atoms", "rise_Å": 0.15, "Bader_charge_e": [0.31, 1.0], "change_of_Löwdin_charge_e": 0.52, "back_bonds_an_atom": {"before": 3.0, "kept": 2.0, "broken": 1.0}, "kept_back_bonds": {"to": "Ge", "length_Å": [2.447, 2.441], "ICOHP_eV": [-5.22, -5.3], "ICOBI": [0.906, 0.865]}}, {"atoms": "5 Ge, bonded to 2 O of the added atoms", "rise_Å": 0.07, "Bader_charge_e": [0.31, 1.27], "change_of_Löwdin_charge_e": 0.84, "back_bonds_an_atom": {"before": 3.0, "kept": 2.0, "broken": 1.0}, "kept_back_bonds": {"to": "Ge", "length_Å": [2.447, 2.442], "ICOHP_eV": [-5.22, -5.32], "ICOBI": [0.906, 0.816]}}], "broken_back_bonds_in_the_cell": 3}, "levels_eV": {"about": "The edges are the highest filled and lowest empty levels on the mesh, from the vacuum over the top face. The whole slab's are often states of its untreated back, so the upper half's take only levels with a third or more of their weight above about the starting slab's middle, and can jump by 1 eV or more as a level crosses that share. They are a thin slab's, which may be surface states, and aren't the bulk's ionisation energy or electron affinity.", "edges": {"r²SCAN+rVV10": {"before": {"whole_slab": [-4.92, -3.54], "upper_half": [-4.92, -3.54]}, "after": {"whole_slab": [-5.33, -4.1], "upper_half": [-5.33, -4.1]}}, "HSE06": {"before": {"whole_slab": [-5.09, -3.35], "upper_half": [-5.09, -3.35]}, "after": {"whole_slab": [-5.6, -3.97], "upper_half": [-5.6, -3.97]}}}, "rise_of_the_vacuum_level_over_the_held_atoms'_potential": {"r²SCAN+rVV10": 0.71, "RPBE": 0.63, "rev-vdW-DF2": 0.67, "HSE06": 0.8}}, "other_structures": {"others_that_r²SCAN+rVV10_relaxed_to_within_0.01_to_0.2_eV_a_cell": 3, "some_with_other_sites_or_bonds (which needn't be the next lowest)": [{"r²SCAN+rVV10_energy_above_this_one_eV_a_cell": 0.4, "added_atoms": "4 O bonded to 1 Ge and 1 H; 4 O bonded to 2 Ge. Broken bonds of the surface's own: 4."}, {"r²SCAN+rVV10_energy_above_this_one_eV_a_cell": 1.22, "added_atoms": "8 O bonded to 1 Ge and 1 H. Broken bonds of the surface's own: 0."}]}, "structure": {"about": "Relaxed in r²SCAN+rVV10, in Cartesian Å, and without its 56 deepest atoms.", "cell": [[11.313, 0.0, 0.0], [0.0, 11.313, 0.0], [0.0, 0.0, 30.0]], "added": ["O 8.09 8.84 12.91", "O 2.44 3.21 12.91", "O 0.39 5.08 12.73", "O 6.14 10.79 12.73", "O 8.90 2.15 12.68", "O 7.10 4.23 12.07", "O 9.93 7.08 12.04", "O 4.26 1.42 12.03"], "others": ["H 0.33 5.66 13.50", "H 6.45 0.15 13.35", "H 9.43 2.71 13.26", "H 1.73 3.87 12.80", "H 7.39 9.51 12.80", "H 0.15 11.17 12.75", "H 2.68 8.62 12.73", "H 5.29 6.03 12.67", "Ge 5.91 5.41 11.41", "Ge 8.74 8.24 11.39", "Ge 3.07 2.58 11.39", "Ge 8.21 3.06 11.32", "Ge 0.52 10.79 11.31", "Ge 2.28 9.03 11.31", "Ge 5.37 0.25 11.29", "Ge 11.04 5.92 11.28", "Ge 9.98 9.87 10.03", "Ge 1.45 1.33 10.03", "Ge 4.29 4.22 10.03", "Ge 7.10 7.02 10.03", "Ge 4.15 9.90 10.01", "Ge 1.39 7.17 10.00", "Ge 9.86 4.26 9.97", "Ge 7.03 1.44 9.96"]}, "beyond_DFT": {"method": "The RPA is exact exchange and the random-phase approximation's correlation on PBEsol's orbitals, in our DFT code, as single points without spin on the r²SCAN+rVV10 structures, and rSE adds renormalised single excitations. The slabs have one shifted k-point, or 2×2 where that needed a large correction, and 10 Å or more of vacuum, and the response a cutoff of 200 eV, with our DFT code's own corrections for the mesh and that cutoff. A 2×2 mesh moved three such energies by at most 2%, and six with large corrections by 1 to 22% (about 0.02 eV at most). 400 eV moved three on Si(100) by about 1%. These values haven't been checked against measurements.", "k_mesh": "1×1", "reaction": "H₂O(g) → O(surface) + H₂(g)", "mean_from_the_starting_surface_eV": {"RPA": -0.2, "RPA+rSE": -0.46}}, "run_times": ["r²SCAN+rVV10 relaxation of the starting surface in our DFT code, with other functionals' single points (80 atoms): 1,788 s on 16 vCPUs (Intel Xeon).", "r²SCAN+rVV10 relaxations of a gas in our DFT code, with other functionals' single points, 6 runs (1 to 3 atoms): 29 to 800 s each on 8 vCPUs (AMD EPYC).", "relaxations with the treatment undone, on the learned potential PET-MAD-S (1.6): 30 s on 16 vCPUs (Intel Xeon).", "r²SCAN+rVV10 relaxations of the surfaces that products leave behind, in our DFT code, with other functionals' single points (78 atoms): 8,204 s on 16 vCPUs (Intel Xeon).", "HSE06 single points in our DFT code, from r²SCAN+rVV10's states, 2 runs (80 to 88 atoms): 100 to 134 s each on one H100.", "a look for atoms to remove, on the learned potential PET-MAD-S (1.6): 40 s on 16 vCPUs (Intel Xeon).", "basin hopping on the learned potentials PET-MAD-XS and PET-MAD-S (1.6), 3 runs (88 atoms): 1,210 to 1,461 s each on 16 vCPUs (AMD EPYC, Intel Xeon).", "random changes to structures, with no calculation, 2 runs: 7 s each on 4 vCPUs (AMD EPYC).", "relaxations with a learned potential, and not DFT, 3 runs (88 atoms): 1 to 37 s each on one shared H100.", "r²SCAN+rVV10 relaxations of a coverage's candidates in our DFT code, with other functionals' single points (88 atoms): 8,724 s on 16 vCPUs (Intel Xeon).", "r²SCAN+rVV10 relaxations of the surfaces that products leave behind, in our DFT code, with other functionals' single points (86 atoms): 5,067 s on 32 vCPUs (Intel Xeon).", "a look for atoms to remove, on the learned potential PET-MAD-S (1.6): 48 s on 32 vCPUs (AMD EPYC 9755).", "the RPA on PBEsol's orbitals, in our DFT code, 4 runs (2 to 88 atoms): 11 to 53 s each on one H100."]}